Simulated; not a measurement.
{"formula": "KTlNpCl6", "space_group": "P-31c", "property": "Mössbauer parameters", "of": {"nucleus": "237Np"}, "method": {"name": "r²SCAN", "program": "dft", "known_error": "In our tests its isomer shifts missed 6 measured ones by 6 mm/s on average, of a range of 92."}, "notes": ["The parameters are for atoms at rest. They are calculated with harder PAW data than usual. Velocities are for the γ ray of 59.54 keV. They are calculated without the U, on the structure and in the magnetic order that r²SCAN+U gave. The coupling is eQVzz, for the ground level's tabulated quadrupole moment Q of +3886 mb (Stone, IAEA, INDC(NDS)-0833, 2021).", "The isomer shift is against NpAl₂, from the density at the nucleus by a straight line that is fitted to the measured shifts of 6 sites. So few sites, of which only one is in a metal, make the known error itself unsure. The one of Np(VI) was missed by 16 mm/s when it was left out of the fit. We haven't compared this nucleus's calculated couplings with measured ones.", "Spin–orbit coupling is left out, which can move the gradients at and beside Tl and Np. In our tests it moved some heavy elements' by next to nothing, and Bi's in Bi₂Se₃ by over half.", "The gradients are those of the magnetic state, whose order, uneven filling of the orbitals or slight distortion can give a site a gradient or an asymmetry that the structure's symmetry forbids.", "The remaining notes are on the crystal's structure and ground state.", "The ground state's moments on neptunium are the spins alone, without the orbital moments that spin–orbit coupling brings. The real moments on neptunium, and their order, may be quite different, or they may vanish.", "With spin–orbit coupling a gap in r²SCAN+U is usually too narrow, so it needn't be nearer the real one than the gap without.", "r²SCAN+U can choose the wrong magnetic order, or give one to a crystal that really has none."], "caution": "The crystal's structure or ground state is in some doubt; see the notes after the results.", "values": {"sites": {"Np": {"isomer_shift_mm_per_s": -5, "quadrupole_coupling_mm_per_s": null}}}, "structure": {"cell": {"a": 7.678, "c": 12.342}, "sites": [["K", "2c", "1/3", "2/3", 0.25], ["Tl", "2b", 0, 0, 0], ["Np", "2d", "2/3", "1/3", 0.25], ["Cl", "12i", 0.0506, 0.3873, 0.6295]], "relaxed_in": "r²SCAN+U (U = 1 eV on Np)", "starting_structure": "a calculated one from the Alexandria database"}, "ground_state": {"method": "r²SCAN+U", "program": "dft", "energy_above_hull_meV_per_atom": 21, "magnetic_order": "ferromagnetic", "kind_of_order_is_decided_in_this_method": false}, "notes_on_the_results": {"notes": ["At Np the calculation gives a quadrupole coupling eQVzz of +7.63 mm/s, from Vzz = +3.90 along c and η = 0, with Vzz in 10²¹ V/m².", "No quadrupole coupling is given as a value, since the f shell may be partly filled, and this calculation can't be relied on for which of its orbitals are filled.", "No hyperfine field is given, since at Np it usually comes mostly from the 5f electrons' orbital moment, which needs spin–orbit coupling.", "The remaining notes are on the crystal's structure and ground state.", "The magnetic order is undecided, since the lowest states are too close to rank with confidence. The spins lie 7.6 Å or more apart and hardly couple, so they would be paramagnetic at all but the lowest temperatures.", "The electrons with a U may settle in several states, and this is the lowest that a search found in this cell."]}, "run_times": {"this_property": ["r²SCAN single point (18 atoms, 18 k-points, spin-polarised): 66 s on 4 vCPUs (Intel Xeon).", "r²SCAN single point (18 atoms, 75 k-points, spin-polarised): 29 s on 16 vCPUs (Intel Xeon).", "r²SCAN single point with electric field gradients (18 atoms, 75 k-points, spin-polarised, 800 eV cutoff): 1.8 min on 16 vCPUs (Intel Xeon).", "Together these used 41 vCPU-minutes."]}}